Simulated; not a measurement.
{"formula": "Bi4GeS7", "space_group": "P-3m1", "property": "dielectric response", "method": {"name": "r²SCAN perturbation theory for the field, and r²SCAN+rVV10 finite displacements for the vibrations, at 0 K", "program": "dft", "known_error": "In our tests of r²SCAN on salts of Pb or Bi, without spin–orbit coupling, the electronic permittivity was typically 26% too low where it was over 10 (6 crystals)."}, "notes": ["The indices and the reflectance, at normal incidence, hold well below the gap and above the vibrations, and the polarisability is by Clausius and Mossotti's relation. A single permittivity is a mean over directions, and the single index and the reflectance follow from the mean electronic permittivity. The principal indices are listed lowest first, and the birefringence is their spread.", "Tensors have x along a and y in the plane of a and b, and a Born tensor is that of the atom at its site's listed position, with a row for each direction of the field. An element's sites are numbered in the structure's order.", "The listed frequencies are harmonic, at Γ and transverse, with each degenerate set given once, and a negative one is imaginary. Stability away from Γ wasn't calculated.", "The remaining notes are on the crystal's structure and ground state.", "The ground state's two gaps alone don't show whether spin–orbit coupling has inverted the bands.", "Without spin–orbit coupling, the gap in r²SCAN+rVV10 of a compound of Pb, Bi or Po can be far wider than the real one, as it is in PbTe and Bi₂Te₃.", "With spin–orbit coupling a gap in r²SCAN+rVV10 is usually too narrow, unless the bands are inverted, so it needn't be nearer the real one than the gap without."], "caution": "Some of these results are doubtful; see the notes after them.", "structure": {"cell": {"a": 3.984, "c": 21.875}, "sites": [["Bi", "2d", "1/3", "2/3", 0.1546], ["Bi", "2d", "1/3", "2/3", 0.4142], ["Ge", "1a", 0, 0, 0], ["S", "1b", 0, 0, 0.5], ["S", "2c", 0, 0, 0.2208], ["S", "2d", "1/3", "2/3", 0.652], ["S", "2d", "1/3", "2/3", 0.9321]], "relaxed_in": "r²SCAN+rVV10", "starting_structure": "a calculated one, made by putting other elements into a structure from the Materials Project or the Crystallography Open Database and relaxing it with the learned potential PET-OMat"}, "values": {"static_permittivity": null, "electronic_permittivity": 13.1, "ionic_permittivity": null, "refractive_index": 3.62, "principal_refractive_indices": [2.988, 3.901, 3.901], "birefringence": 0.913, "reflectance_below_the_gap": 0.322, "electronic_polarisability_Å3_per_formula_unit": 57.5, "static_permittivity_tensor": null, "electronic_permittivity_tensor": [[15.2, 0, 0], [0, 15.2, 0], [0, 0, 8.93]], "born_charges_e": [{"site": "Bi1", "mean": 5.12, "tensor": [[6.42, 0, 0], [0, 6.42, 0], [0, 0, 2.54]]}, {"site": "Bi2", "mean": 4.92, "tensor": [[6.08, 0, 0], [0, 6.08, 0], [0, 0, 2.59]]}, {"site": "Ge", "mean": 4.53, "tensor": [[5.75, 0, 0], [0, 5.75, 0], [0, 0, 2.1]]}, {"site": "S1", "mean": -3.89, "tensor": [[-4.32, 0, 0], [0, -4.32, 0], [0, 0, -3.02]]}, {"site": "S2", "mean": -3.21, "tensor": [[-4.25, 0, 0], [0, -4.25, 0], [0, 0, -1.13]]}, {"site": "S3", "mean": -2.98, "tensor": [[-3.93, 0, 0], [0, -3.93, 0], [0, 0, -1.08]]}, {"site": "S4", "mean": -4.18, "tensor": [[-5.04, 0, 0], [0, -5.04, 0], [0, 0, -2.46]]}], "infrared_active_frequencies_cm-1": [-60, 18, 27, 76, 119, 136, 212, 220, 223, 261, 262, 270], "permittivity_that_each_adds": null, "other_optical_frequencies_cm-1": [32, 41, 58, 83, 168, 207, 221, 252, 269, 274], "highest_polar_longitudinal_frequency_cm-1": 271}, "ground_state": {"method": "r²SCAN+rVV10", "program": "dft", "energy_above_hull_meV_per_atom": 55, "magnetic_order": "none"}, "notes_on_the_results": {"notes": ["The least direct gap is only 0.96 eV in r²SCAN+rVV10, whose gaps are usually too narrow, and spin–orbit coupling is left out, so the electronic permittivity and the figures that follow from it may be far off.", "The static permittivity is too unsure to count as a result. A vibration at Γ is imaginary, at 60i cm⁻¹, so in r²SCAN+rVV10 the crystal would distort, unless zero-point motion or heat holds it. The ions' response holds only at a minimum. Moving the atoms along the vibration at 60i cm⁻¹ would lower the space group to Cm or C2, or further, depending on how its components are combined. From the electrons and the real vibrations alone, the static permittivity would be 79.1 in the plane of a and b and 12.3 along c, with a mean of 56.8. That leaves out a polar vibration that came out imaginary or at zero, so a real crystal's value may be far higher for a field along that vibration's dipole.", "The lowest optical vibration's kinetic energy is 61% Ge and 38% S, and the highest one's 86% S and 14% Bi.", "By site, the lowest vibration's kinetic energy is 61% Ge and 28% S4.", "Spin–orbit coupling more than halves the gap in r²SCAN+rVV10, so these values, which leave it out, may be far off.", "The structure's symmetry forbids piezoelectricity."]}, "run_times": {"this_property": ["r²SCAN+rVV10 finite-difference Γ-point phonons with their ground state (12 atoms, 144 k-points): 84 s on 16 vCPUs (AMD EPYC).", "r²SCAN DFPT permittivity and Born charges with their ground state (12 atoms, 144 k-points, further k-points of its own for the field's response): 46 s on 16 vCPUs (AMD EPYC).", "Together these used 35 vCPU-minutes."]}}